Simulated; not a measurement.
{"formula": "SrAl4", "space_group": "I4/mmm", "property": "dilute substitutional solute", "of": {"solute": "Mn"}, "method": {"name": "r²SCAN supercell, relaxed in a fixed cell and corrected for its strain", "program": "dft", "known_error": "In pure non-magnetic metals, plain r²SCAN missed 22 measured heats of solution by 0.13 eV on average and up to 0.5, 32 changes of volume by 0.6 Å³ and up to 3.8, with transition metals' the worst, and 18 bindings with a vacancy by 0.07 eV and up to 0.2, and all three heats at saturation were 0.3 to 0.7 eV too high; no compound was checked."}, "notes": ["One atom of Mn took the place of one of Al or Sr in a supercell of 50 atoms that repeats every 10.0 Å, and the atoms were relaxed in the fixed cell. Each of three unlike sites was calculated.", "An element's sites are numbered in the order in which the structure lists them."], "caution": "Some of these results are doubtful; see the notes after them.", "values": {"replaces": "Al", "site": ["Al", "4d", 0, 0.5, 0.25], "heat_of_solution_from_its_element_eV": -0.06, "chemical_potential_of_the_replaced_atom_for_that_heat_from_its_element_eV": -0.2, "heat_of_solution_at_saturation_eV": 0.38, "change_of_volume_Å3_per_solute_atom": -2.5, "solute_moment_μB": 3.8}, "structure": {"cell": {"a": 4.455, "c": 11.208}, "sites": [["Sr", "2a", 0, 0, 0], ["Al", "4d", 0, 0.5, 0.25], ["Al", "4e", 0, 0, 0.3833]], "relaxed_in": "r²SCAN", "starting_structure": "a calculated one from the Materials Project"}, "ground_state": {"method": "r²SCAN", "program": "dft", "energy_above_hull_meV_per_atom": 0, "magnetic_order": "none"}, "notes_on_the_results": {"notes": ["Its heat of solution on Al1 is −0.06 eV, counted from antiferromagnetic δ-Mn (space group Im-3m, lower in r²SCAN than its usual form), so dissolving it gives off heat. That is for the growth of the host that favours the solute most, with a chemical potential, counted from the element at 0 K, of −0.20 eV for Al, in equilibrium with solid SrAl₂ from the Materials Project. The heat would be 0.31 eV on Al2 and 1.79 eV on Sr, in the growth that favours each. So those differences needn't be site preferences. The Mn prefers the site of Al1 to that of Sr by 2.66 eV where the host is grown poorest in Al, and the site of Al1 to that of Sr by 1.65 eV where it is poorest in Sr. At saturation the heat on Al1 is 0.38 eV, with chemical potentials, counted from the elements at 0 K, of −0.45 eV for Mn and −0.20 eV for Al, in equilibrium with solid MnAl from the Materials Project and solid SrAl₂ from the Materials Project. The higher the heat at saturation, the less dissolves.", "With the Mn on Al1, relaxing moves the nearest atoms: 8 Al by 0.05 Å inwards on average. The Mn stays on the site, and as nearest neighbours has 8 Al at 2.65 to 3.08 Å. By the cell's stress and the host's bulk modulus, each atom of Mn would shrink the crystal by 2.5 Å³, or 11% of a mean atom's volume. The Mn has a moment of 3.82 μB. A real solute's may fluctuate or be screened, which this calculation can't show, and its size and heat depend on it. The cell has a net moment of 3.81 μB, along the solute's.", "On Al2 the Mn would change the volume by −1.3 Å³, has a moment of 3.80 μB, and has 5 Al at 2.61 to 2.64 Å. On Sr it would change the volume by −6.8 Å³, ends 1.12 Å off the site, has a moment of 4.22 μB, and has 6 Al at 2.79 to 2.98 Å.", "No site between the atoms was calculated. Each cell was relaxed again after the Mn had been pushed 0.3 Å off its place, so that no symmetry could hold it. That lowered the cell's energy by 0.23 eV for the lone Mn on Sr, and the results above are for that form. A lower form may still have been missed. Zero-point motion and the entropy of vibrations are left out."]}, "run_times": {"this_property": ["Choice of a supercell: 3 s on 16 vCPUs (AMD EPYC).", "r²SCAN single point (5 atoms, 1,440 k-points): 14 s on 16 vCPUs (AMD EPYC).", "r²SCAN single point, 11 runs: from 13 s (5 atoms, 1,440 k-points) to 5.8 min (50 atoms, 144 k-points, spin-polarised) on 16 vCPUs (AMD EPYC), summing to 24 min.", "r²SCAN relaxation in a fixed cell, 13 runs (50 atoms, 18 k-points): from 21 s (4 steps) to 99 s (spin-polarised, 5 steps) on 16 vCPUs (AMD EPYC), summing to 12 min.", "Together these used 9.9 vCPU-hours.", "Its runs, timed or not, include those on the perfect crystal, but not any shared ones behind its elements' energies and its competing phases."]}}